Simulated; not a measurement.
{"formula": "ZrCo5B2", "space_group": "Immm", "property": "magnetic ground state among collinear orders", "method": {"name": "r²SCAN", "program": "dft", "known_error": "On metals of V to Ni other than oxides and halides in our tests, it told rightly whether a magnet has a net moment or is an antiferromagnet in 82 of 96, made strong magnets' net moments 14% too large on average, and gave moments to 13 of 22 that have no magnetic order. Its competing phases and elements may have used any of our builds. Put on one zero, their energies agreed within 0.13 meV per atom in nine of ten, but about one magnetic run in fifty ended in another state."}, "notes": ["The moments are spins alone, and a site's is that within a sphere whose radius is about 0.4 of its atom's shortest bond.", "A label such as Co1 counts that element's sites, in the structure's order.", "Moments that are too large can reverse the polarisation's sign, as they do in iron.", "r²SCAN puts the magnetic metals Cr, Fe and Co too low in energy beside many of their compounds, so one that has been made can seem unstable, most of all where that element is among its competing phases.", "In our tests r²SCAN made most magnetic metals' net moments too large, a few by over half. A weak moment can be several times too large, and even a large one may not be real."], "caution": "Some of these results are doubtful; see the notes after them.", "structure": {"cell": {"a": 3.191, "b": 6.398, "c": 8.303}, "sites": [["Zr", "2a", 0, 0, 0], ["Co", "2d", 0.5, 0, 0.5], ["Co", "8l", 0, 0.1903, 0.3457], ["B", "4j", 0.5, 0, 0.2496]], "relaxed_in": "r²SCAN", "starting_structure": "a calculated one from the Alexandria database"}, "values": {"magnetic_order": "ferromagnetic", "kind_of_order_is_decided_in_this_method": true, "net_moment_μB_per_formula_unit": 5.97, "magnetisation_T": 0.82, "site_moments_μB": {"Zr": -0.12, "Co1": 1.37, "Co2": 1.29, "B": -0.08}, "spin_polarisation_at_fermi_level_percent": -38, "list_of_orders": [{"order": "parallel spins", "energy_meV_per_magnetic_atom": 0}, {"order": "spins opposed in none of the Co2–Co2 pairs at 2.38 Å, half of the Co1–Co2 pairs at 2.38 Å and none of the Co1–Co1 pairs at 3.19 Å", "energy_meV_per_magnetic_atom": 37}, {"order": "spins opposed in all of the Co2–Co2 pairs at 2.38 Å, none of the Co1–Co2 pairs at 2.38 Å and none of the Co1–Co1 pairs at 3.19 Å", "energy_meV_per_magnetic_atom": 58}]}, "ground_state": {"method": "r²SCAN", "program": "dft", "energy_above_hull_meV_per_atom": 157}, "notes_on_the_results": {"notes": ["By their coarse meshes of k-points, the list's energies can be several meV off.", "The polarisation is averaged over about 0.1 eV, and is negative since it favours the minority spin.", "This is the lowest state found from 13 collinear starts. The list's distances and energies, per Co, are from rougher runs with fewer k-points, on the structure relaxed from parallel spins. With the two compared states relaxed and with the full k-points, the best other state lies 27 meV per Co higher. The list leaves out further states, from +76 up."]}}